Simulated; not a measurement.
{"formula": "La2CoSi3", "space_group": "Fmmm", "property": "electric field gradients and quadrupole couplings", "method": {"name": "r²SCAN", "program": "dft", "known_error": "In our tests on 74 crystals, none a known magnet or with a U, 83 quadrupole couplings lay typically 10% from the measured ones, but small ones can be far off, and in four salts with nearly degenerate d orbitals Fe's Mössbauer splittings were mostly 1.6 to 3 times too large."}, "notes": ["The gradients are for atoms at rest. Vzz is the tensor's principal value of largest size. A coupling is the size of eQVzz/h, for the isotope's tabulated quadrupole moment Q (Stone, IAEA, INDC(NDS)-0833, 2021). A site's number counts its element's sites in the structure's order.", "The gradients are those of the magnetic state, whose order, uneven filling of the orbitals or slight distortion can give a site a gradient or an asymmetry that the structure's symmetry forbids. Where it makes a site's atoms differ, the largest is given. An NQR line leaves out the hyperfine field of that order, which would split it.", "The remaining notes are on the crystal's structure and ground state.", "r²SCAN puts the magnetic metals Cr, Fe and Co too low in energy beside many of their compounds, so one that has been made can seem unstable, most of all where that element is among its competing phases."], "caution": "Some of these results are doubtful; see the notes after them.", "structure": {"cell": {"a": 8.189, "b": 8.838, "c": 14.124}, "sites": [["La", "8f", 0.25, 0.25, 0.25], ["La", "8h", 0, 0.2488, 0], ["Co", "8i", 0, 0, 0.163], ["Si", "8i", 0, 0, 0.3269], ["Si", "16n", 0.244, 0, 0.0857]], "relaxed_in": "r²SCAN", "starting_structure": "a calculated one from the Alexandria database"}, "values": {"sites": {"La1": {"Vzz_1e21_V_per_m2": 3.64, "asymmetry": 0.92, "isotope": "139La", "quadrupole_coupling_size_MHz": 18.1, "highest_NQR_line_MHz": 3.53}, "La2": {"Vzz_1e21_V_per_m2": 3.14, "asymmetry": 0.11, "isotope": "139La", "quadrupole_coupling_size_MHz": 15.6, "highest_NQR_line_MHz": 3.35}, "Co": {"Vzz_1e21_V_per_m2": -8.09, "asymmetry": 0.83, "Vzz_axis": "at 82° to its shortest bond (to Si)", "isotope": "59Co", "quadrupole_coupling_size_MHz": 82.1, "highest_NQR_line_MHz": 16.3}, "Si1": {"Vzz_1e21_V_per_m2": 2.58, "asymmetry": 0.09}, "Si2": {"Vzz_1e21_V_per_m2": 2.69, "asymmetry": 0.15}}}, "ground_state": {"method": "r²SCAN", "program": "dft", "energy_above_hull_meV_per_atom": 11, "magnetic_order": "antiferromagnetic"}, "notes_on_the_results": {"notes": ["By Löwdin's projections, Co's d orbitals hold 7.89 electrons, and dxy + dx²−y² − (dxz + dyz)/2 − dz² is −0.20, with z along the axis of Vzz. These counts move charge from anions to cations, so they compare only between sites with like neighbours, and to about 0.03 electron. A positive imbalance makes Vzz more positive, but uneven p orbitals, which aren't counted, often outweigh it.", "At La1, La2, Si1 and Si2, a coarser mesh of k-points may change the gradient by up to a quarter, or by 0.04 × 10²¹ V/m² where it is small.", "Where the asymmetry is near 1, Vzz's sign and axis say little.", "The remaining notes are on the crystal's structure and ground state.", "The crystal lies 11 meV per atom above another structure of this formula, one built by analogy in space group P6/mmm.", "Only some starts reach its moments, and DFT often gives such a metal moments that the real one lacks, so this one's may not be real.", "In its magnetic order, a distortion strains the crystal by up to 0.2% and shifts atoms by up to 0.04 Å, which is averaged out in the structure that is given."]}, "run_times": {"this_property": ["r²SCAN single point with electric field gradients, 3 runs (24 atoms, spin-polarised): from 4.6 min (192 k-points) to 12 min (432 k-points) on 16 vCPUs (AMD EPYC), summing to 23 min.", "r²SCAN single point, with its SCF unconverged (24 atoms, 180 k-points, spin-polarised): 12 min on 16 vCPUs (AMD EPYC).", "r²SCAN single point (24 atoms, 180 k-points, spin-polarised): 9.0 min on 32 vCPUs (AMD EPYC).", "Together these used 14 vCPU-hours."]}}